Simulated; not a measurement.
{"formula": "HfCoAs2", "space_group": "P4/nmm", "property": "Bader charges", "method": {"name": "r²SCAN, with Bader's analysis of the density", "program": "our DFT code", "known_error": "In our tests on over 100 crystals, our DFT code's and VASP's mean charges of an element differed by 0.01 e in the median, and by about 0.3 e at most, in perchlorates, where our DFT code's match a calculation with all the electrons."}, "notes": ["Sites are numbered by element in the order of the structure's list, and are given only where an element's atoms differ by 0.05 e or more.", "A Bader charge is not an oxidation state: in a salt it's usually smaller, and in an alloy it also counts how the atoms share the space.", "Our own script averages the atoms' charges, and gives any maximum of the density on a bond between two like atoms of a non-metal or metalloid to those atoms.", "Electrons between the atoms, as in an electride, count as an atom's unless the density has a maximum there.", "The values leave out spin–orbit coupling.", "The remaining notes are on the crystal's structure and ground state.", "r²SCAN puts the magnetic metals Cr, Fe and Co too low in energy beside many of their compounds, so one that has been made can seem unstable, most of all where that element is among its competing phases.", "r²SCAN can give a metal moments that are too large, or that the real one lacks, and can choose the wrong order."], "caution": "The crystal's structure or ground state is in some doubt; see the notes after the results.", "structure": {"origin_choice": 2, "cell": {"a": 3.841, "c": 8.647}, "sites": [["Hf", "2c", 0.25, 0.25, 0.2552], ["Co", "2a", 0.75, 0.25, 0], ["As", "2b", 0.75, 0.25, 0.5], ["As", "2c", 0.25, 0.25, 0.8452]], "relaxed_in": "r²SCAN", "starting_structure": "a calculated one from the Alexandria database"}, "values": {"mean_charges_e": {"Hf": 1.75, "Co": -0.13, "As": -0.81}, "charges_of_unlike_sites_e": {"As1": -0.67, "As2": -0.95}, "mean_basin_volumes_Å3": {"Hf": 13.4, "Co": 11.5, "As": 19.4}}, "ground_state": {"method": "r²SCAN", "program": "our DFT code", "energy_above_hull_meV_per_atom": 89, "magnetic_order": "ferromagnetic", "kind_of_order_is_decided_in_this_method": false}, "notes_on_the_results": {"notes": ["The remaining notes are on the crystal's structure and ground state.", "The magnetic order is undecided, since the lowest states are too close to rank with confidence."]}, "run_times": {"this_property": ["Our DFT code, r²SCAN single point with Bader charges (8 atoms, 648 k-points, spin-polarised): 74 s on 4 vCPUs (AMD EPYC)."]}}